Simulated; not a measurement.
{"material": "amorphous Al₄₆La₃₈Hf₁₆ oxide", "nominal_atomic_percent": {"Al": 17.83, "Hf": 6.2, "La": 14.73, "O": 61.24}, "how_its_cells_were_made": "The learned potential PET-MAD-S 1.6 cooled 6 melts of about 98 atoms (starting temperature 3500 to 4300 K) at 78 to 95 K/ps, with its pressure corrected to DFT's, to 45% of their starting temperature, and then to 300 K in a few ps. VASP, in r²SCAN+rVV10 without spin, then relaxed each glass's atoms and volume at 0 K. Springs kept the hot anions from pairing. So fast a quench leaves more disorder than a real glass has, and the composition may really crystallise or unmix.", "cell": "Number 6 of 6. One cell's values scatter about the glass's.", "atoms_in_the_cell": {"Al": 17, "Hf": 6, "La": 15, "O": 60}, "structure": {"method": "A learned potential's quench, last relaxed in r²SCAN+rVV10 by our DFT code.", "cubic_cell_side_angstrom": 11.069, "positions_angstrom": {"Al": [[3.71, 0.31, 2.14], [10.03, 3.01, 3.25], [1.07, 0.11, 9.46], [8.29, 8.46, 6.13], [7.46, 0.23, 6.77], [11.05, 4.6, 5.75], [9.44, 5.44, 1.31], [5.75, 9.28, 7.62], [0.43, 10.32, 6.13], [5.91, 10.52, 3.79], [8.2, 10.14, 1.3], [1.13, 5.43, 0.55], [4.21, 2.69, 8.15], [3.71, 8.34, 2.21], [4.5, 2.8, 5.58], [0.31, 7.5, 6.86], [3.25, 11.01, 7.03]], "Hf": [[1.72, 4.87, 8.7], [3.25, 8.59, 5.18], [6.24, 7.71, 10.58], [4.2, 5.82, 0.67], [7.51, 3.73, 5.8], [10.13, 2.28, 7.39]], "La": [[5.32, 6.1, 7.24], [9.51, 9.48, 9.08], [0.67, 10.56, 1.47], [6.67, 4.09, 10.22], [10.32, 7.62, 3.49], [9.88, 2.38, 10.93], [9.11, 11.05, 4.24], [9.17, 5.68, 8.55], [6.3, 0.47, 10.45], [2.84, 2.68, 0.35], [2.62, 8.13, 9.22], [6.27, 2.46, 2.54], [6.55, 6.92, 3.42], [1.65, 1.72, 4.42], [2.61, 5.55, 3.94]], "O": [[8.78, 10.1, 6.73], [2.58, 10.87, 8.62], [3.07, 6.06, 8.01], [2.15, 10.67, 5.69], [4.63, 1.08, 0.88], [8.68, 6.18, 2.69], [0.65, 9.63, 10.27], [1.07, 1.15, 10.9], [6.86, 9.32, 0.52], [7.2, 4.66, 7.7], [10.61, 1.35, 2.92], [2.31, 8.03, 3.47], [8.25, 8.45, 4.38], [0.44, 6.25, 5.4], [2.38, 4.77, 1.62], [8.24, 1.78, 6.74], [2.01, 8.02, 6.52], [0.74, 3.75, 7.15], [10.92, 9.59, 4.65], [4.67, 3.87, 6.95], [10.04, 3.83, 1.74], [4.95, 3.93, 0.94], [3.83, 1.56, 6.75], [0.68, 4.19, 10.44], [8.44, 2.87, 3.97], [10.72, 0.83, 8.67], [0.2, 9.29, 7.53], [9.62, 9.58, 2.15], [6.68, 5.32, 5.03], [10.9, 0.95, 5.93], [4.19, 6.88, 5.25], [6.6, 10.72, 8.17], [5.05, 8.51, 9.01], [6.7, 8.12, 6.75], [6.3, 6.39, 1.02], [7.42, 2.28, 0.5], [4.37, 9.73, 6.63], [2.26, 1.29, 2.27], [4.97, 9.03, 3.46], [4.15, 7.95, 0.45], [0.27, 3.71, 4.27], [0.41, 6.5, 8.37], [4.66, 0.66, 3.55], [9.54, 7.44, 6.8], [7.97, 7.65, 9.5], [9.47, 4.16, 6.3], [2.87, 3.22, 9.09], [3.3, 3.36, 4.47], [6.06, 2.57, 4.96], [6.76, 10.85, 5.25], [5.22, 5.91, 9.86], [2.36, 6.13, 10.53], [9.3, 3.19, 8.94], [2.94, 9.89, 1.75], [5.45, 2.23, 9.25], [4.2, 6.55, 2.56], [8.75, 5.09, 10.83], [10.98, 6.4, 1.29], [8.85, 11.01, 10.95], [7.21, 11.02, 2.58]]}}, "density": {"method": "The volume that VASP's r²SCAN+rVV10 gave after the learned potential's quench.", "known_error": "It was 4% from the measured density (root mean square) in 45 oxide glasses and dense films.", "g_per_cm3": 5.6}, "thermal_conductivity": {"method": "Calculated by the harmonic theory of Allen and Feldman, in r²SCAN+rVV10 without spin, by our plane-wave PAW DFT code. That relaxed the cell's atoms again at its volume, to 0.003 eV/Å, and found its force constants by perturbation theory, at 500 eV and Γ. They were interpolated to 4×4×4 wavevectors, with the long-ranged forces of the Born charges. A mode's diffusivity sums its couplings to the others by the heat flux, and we gave that sum's delta function a Gaussian's standard deviation of 1.1 meV, which is four spacings of the lower half of the modes. The modes have Bose–Einstein statistics, and the structure is frozen at every temperature. Anharmonicity, the long free paths of sound waves, any electrons' heat and a film's interfaces are left out.", "known_error": "It usually reads low, and it failed its check on films. For about 55 bulk oxide glasses at room temperature, it gave a median 0.8 of the measured value, and 0.65 to 1.1 for eight in ten. About a quarter of those were measured as diffusivities, which we multiplied by our own heat capacities. For 19 oxide and nitride films the median was 0.8 too, but that range was 0.5 to 1.6, and it predicted the changes between one laboratory's films no better than assuming none. In–Zn and In–Ga–Zn oxides read 0.45 to 0.75, and no oxide of Hf or Zr could be checked. Other temperatures are nearly unchecked, and the cold values can be much lower still, as Si₃N₄'s was at 100 K.", "at_300_k_w_per_m_k": 0.751, "along_x_y_and_z_at_300_k_w_per_m_k": [0.774, 0.742, 0.736], "by_temperature_w_per_m_k": {"100 K": 0.37, "150 K": 0.516, "200 K": 0.622, "250 K": 0.697, "300 K": 0.751, "400 K": 0.818, "500 K": 0.856, "600 K": 0.879}}, "dielectric_response": {"method": "Perturbation theory in r²SCAN+rVV10 by our DFT code, on a shifted 2×2×2 mesh, with the ions' part from the harmonic modes at Γ. One soft mode can dominate that part in a cell.", "known_error": "These weren't themselves checked against measurements. In 356 oxide cells both constants were a median 2% above those of a method in VASP, whose static constant erred by about 25% against measured oxides. That one was 1.6 to 1.8 times too high for five of nine films with much La or Zr, and only 0.4 to 0.6 of the four highest measured constants, those of Nb₂O₅, SrTa₂O₆, LaLuO₃ and a bismuth borate.", "electronic_dielectric_constant": 3.62, "static_dielectric_constant": 16.8, "mean_born_charges_e": {"Al": 2.7, "Hf": 4.62, "La": 4.04, "O": -2.24}}, "run_times": ["r²SCAN+rVV10 relaxation, perturbation theory with a field and Allen–Feldman sums in our DFT code (98 atoms): 524 s on 16 vCPUs (AMD EPYC)."]}